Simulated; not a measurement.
{"formula": "SrInIO6", "space_group": "P-31c", "property": "relaxed structure and formation energy", "method": {"name": "r²SCAN", "program": "our DFT code", "known_error": "On oxides and halides in our tests, it missed measured formation enthalpies by 0.07 eV per atom and volumes by 1% on average. Its competing phases and elements may have used any of our builds. Put on one zero, their energies agreed within 0.13 meV per atom in nine of ten, but about one magnetic run in fifty ended in another state."}, "notes": ["A learned potential took the relaxation's first steps, and DFT finished it. No distortion of lower symmetry was looked for, except any that an order of spins or orbitals brings, so the crystal may be unstable against one.", "The values with spin–orbit coupling rest on a further run, with no atom moved. All the others leave it out. In our tests on six compounds, our DFT code and VASP differed by 0.01 eV per atom on average in the coupling's effect on the formation energy.", "The hull is built from a list of measured and predicted phases of these elements, in the same method. Most of those were relaxed by a learned potential and then loosely by DFT, which in a few left the potential's cell as it was.", "Our list of phases has no other structure of this formula, so none was compared.", "The gap in r²SCAN is typically 20 to 30% too narrow, by our tests."], "values": {"formation_energy_eV_per_atom": -1.53, "energy_above_hull_meV_per_atom": 0, "cohesive_energy_eV_per_atom": 4.03, "band_gap_eV": 3.03, "gap_is_direct": false, "least_direct_gap_eV": 3.1, "density_g_per_cm3": 5.31, "volume_Å3_per_atom": 14.78, "magnetic_order": "none", "formation_energy_with_spin_orbit_eV_per_atom": -1.519, "band_gap_with_spin_orbit_eV": 3.04, "least_direct_gap_with_spin_orbit_eV": 3.11, "dimensions_of_bonding": 3, "is_polar": false, "nearest_neighbours_Å": {"I–O": 1.89, "In–O": 2.17, "Sr–O": 2.54}, "neighbours": {"Sr": "6 O at 2.54 Å [SrO₆ octahedron]", "In": "6 O at 2.17 Å [InO₆ octahedron, angles 73 to 97°]", "I": "6 O at 1.89 Å [IO₆ octahedron, angles 86 to 94°]", "O": "1 I at 1.89 Å, 1 In at 2.17 Å (I–O–In 101°) and 1 Sr at 2.54 Å"}, "lowest_mixture_of_other_formulas": [{"formula": "Sr(IO3)2", "space_group": "P-1", "share_of_atoms": 0.375, "formation_energy_eV_per_atom": -1.135}, {"formula": "In2O3", "space_group": "Ia-3", "share_of_atoms": 0.278, "formation_energy_eV_per_atom": -1.851, "structure_is_from": "the Materials Project"}, {"formula": "Sr5I2O12", "space_group": "Pnma", "share_of_atoms": 0.264, "formation_energy_eV_per_atom": -2.079, "structure_is_by_analogy": true}, {"formula": "O2", "space_group": "C2/m", "share_of_atoms": 0.083, "formation_energy_eV_per_atom": -0.028, "structure_is_from": "the Materials Project"}], "energy_above_that_mixture_meV_per_atom": -40}, "structure": {"cell": {"a": 5.412, "c": 10.489}, "sites": [["Sr", "2b", 0, 0, 0], ["In", "2c", "1/3", "2/3", 0.25], ["I", "2d", "2/3", "1/3", 0.25], ["O", "12i", 0.0384, 0.3915, 0.6466]], "relaxed_in": "r²SCAN", "before_relaxation": {"source": "a calculated one from the Alexandria database", "space_group": "P-31c", "cell": {"a": 5.477, "c": 10.606}, "sites": [["Sr", "2b", 0, 0, 0], ["In", "2c", "1/3", "2/3", 0.25], ["I", "2d", "2/3", "1/3", 0.25], ["O", "12i", 0.0382, 0.3916, 0.646]]}}, "notes_on_the_results": {"notes": ["Through its 6 O, Sr shares corners with 6 In and 6 I. Through its 6 O, In shares edges with 3 I, and corners with 6 Sr. Through its 6 O, I shares edges with 3 In, and corners with 6 Sr.", "The formation energy is relative to fcc Sr (ferromagnetic in r²SCAN, unlike the real metal; the moments lower that metal by about 8 meV per Sr atom), tetragonal In, solid I₂ and O₂ molecules.", "The relaxed crystal is itself among the listed phases, one from Alexandria.", "No moments survive from a start with parallel spins.", "The band gap is indirect, from a point near k = (0.34, 0.32, 0.49) to Γ. The least direct gap lies at Γ. Here k is in the reciprocal axes of the conventional cell."]}, "run_times": {"relaxation_and_ground_state": ["The learned potential PET-MAD, first guess at the structure, which DFT may not use (18 atoms): 12 s on 4 vCPUs (AMD EPYC).", "Our DFT code, r²SCAN single point, 3 runs (18 atoms): from 8 s (32 k-points) to 18 s (48 k-points, spin-polarised) on 4 vCPUs, summing to 43 s.", "Our DFT code, r²SCAN relaxation (18 atoms, 48 k-points, 5 steps): 15 s on 4 vCPUs (Intel Xeon).", "Our DFT code, r²SCAN single point with band energies, 3 runs (18 atoms, 48 k-points): from 13 s (bands at 21 k-points) to 23 s (bands at 36 k-points) on 4 vCPUs, summing to 50 s.", "Our DFT code, r²SCAN+SOC single point with band energies (18 atoms, 32 k-points, bands at 10 k-points): 13 s on 16 vCPUs (Intel Xeon).", "Together these used 11 vCPU-minutes."]}}